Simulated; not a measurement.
{"formula": "C17H13FN2OS", "space_group": "P-1", "property": "relaxed structure and formation energy", "method": {"name": "r²SCAN+rVV10", "program": "dft", "known_error": "On molecular and organic crystals with hydrogen in our tests, none with a Hubbard U, it put 14 formation energies 0.1 eV per atom below their measured enthalpies, and made volumes 5% too small, on average. Its competing phases and elements may have used any of our builds. Put on one zero, their energies agreed within 0.13 meV per atom in nine of ten, but about one magnetic run in fifty ended in another state."}, "notes": ["The hull is built from a list of measured and predicted phases of these elements, in the same method. Most of those were relaxed by a learned potential and then loosely by DFT, which in a few left the potential's cell as it was.", "The formation energy leaves out zero-point energy, which matters with so much hydrogen, and in our tests those of compounds rich in N–H bonds lay 0.06 to 0.19 eV per atom below their measured enthalpies.", "The cohesive energy is relative to free atoms, and not to free molecules.", "An organic compound can lie far above the hull and still keep, since its bonds change only over high barriers.", "The groups are judged by their atoms' distances, and leave out bonds to metals.", "A label such as C1 counts that element's sites, in the structure's order.", "The formation energy is relative to graphite, H₂ molecules, O₂ molecules, N₂ molecules, orthorhombic S₈ and F₂ molecules.", "Our list of phases has no other structure of this formula, so none was compared."], "caution": "Some of these results are doubtful; see the notes after them.", "values": {"formation_energy_eV_per_atom": -0.12, "energy_above_hull_meV_per_atom": 225, "cohesive_energy_eV_per_atom": 5.2, "band_gap_eV": 1.93, "gap_is_direct": false, "least_direct_gap_eV": 2.02, "density_g_per_cm3": 1.54, "volume_Å3_per_atom": 9.64, "magnetic_order": "none", "covalent_groups_of_non_metals_per_formula_unit": {"C17H13FN2OS": 1}, "dimensions_of_bonding": 0, "is_polar": false, "nearest_neighbours_Å": {"H–N": 1.02, "C–H": 1.08, "C–O": 1.22, "C–C": 1.35, "C–F": 1.35, "C–N": 1.35, "C–S": 1.66}, "neighbours": {"C1, C2, C4, C5, C6, C7, C8, C10, C12 and C16": "1 H at 1.08 to 1.09 Å and 2 C at 1.35 to 1.44 Å (C–C–C 118 to 130°)", "C3 and C15": "3 C at 1.39 to 1.50 Å", "C9": "2 N at 1.35 and 1.37 Å (107° apart) and 1 S at 1.66 Å", "C11": "2 C at 1.35 and 1.48 Å and 1 N at 1.39 Å", "C13": "1 F at 1.35 Å and 2 C at 1.38 and 1.39 Å", "C14": "1 O at 1.22 Å, 1 N at 1.39 Å and 1 C at 1.48 Å", "C17": "2 H at 1.09 Å (109° apart), 1 N at 1.45 Å and 1 C at 1.50 Å (N–C–C 113°)", "H1, H2, H4, H5, H6, H7, H8, H9, H10, H11, H12 and H13": "1 C at 1.08 to 1.09 Å", "H3": "1 N at 1.02 Å, facing 1 S at 2.44 Å (N–H···S 174°)", "O": "1 C at 1.22 Å", "N1": "1 H at 1.02 Å and 2 C at 1.35 and 1.39 Å (C–N–C 112°)", "N2": "3 C (1 at 1.37, 1 at 1.39 and 1 at 1.45 Å)", "S": "1 C at 1.66 Å", "F": "1 C at 1.35 Å"}, "lowest_mixture_of_other_formulas": [{"formula": "C", "share_of_atoms": 0.464}, {"formula": "NH4F", "space_group": "P-43m", "share_of_atoms": 0.171, "formation_energy_eV_per_atom": -0.962, "structure_is_from": "our own calculations"}, {"formula": "(NH4)2S", "space_group": "Fm-3m", "share_of_atoms": 0.118, "formation_energy_eV_per_atom": -0.377, "structure_is_from": "OQMD"}, {"formula": "CH4", "space_group": "I-43m", "share_of_atoms": 0.107, "formation_energy_eV_per_atom": -0.258, "structure_is_from": "the Materials Project"}, {"formula": "H2O", "space_group": "R-3", "share_of_atoms": 0.086, "formation_energy_eV_per_atom": -1.067, "structure_is_from": "the Materials Project"}, {"formula": "(NH4)2S5", "space_group": "P2_1/c", "share_of_atoms": 0.054, "formation_energy_eV_per_atom": -0.3, "structure_is_from": "the Materials Project"}], "energy_above_that_mixture_meV_per_atom": 225}, "structure": {"cell": {"a": 5.864, "b": 10.764, "c": 11.298, "alpha": 83.5, "beta": 77.25, "gamma": 76.36}, "sites": [["C", "2i", -0.0214, 0.0535, 0.1615], ["C", "2i", 0.1285, 0.1362, 0.6606], ["C", "2i", 0.0593, 0.9226, 0.3431], ["C", "2i", 0.107, 0.0206, 0.254], ["C", "2i", 0.1996, 1.0101, 0.8441], ["C", "2i", 0.1916, 0.6536, 0.0475], ["C", "2i", 0.2542, 0.1038, 0.7541], ["C", "2i", 0.2061, 0.8876, 0.4338], ["C", "2i", 0.2484, 0.5814, 0.6016], ["C", "2i", 0.2615, 0.6042, 0.9335], ["C", "2i", 0.2402, 0.78, 0.5079], ["C", "2i", 0.3331, 0.7226, 0.085], ["C", "2i", 0.3906, 0.309, 0.1038], ["C", "2i", 0.4068, 0.7573, 0.5927], ["C", "2i", 0.4719, 0.623, 0.855], ["C", "2i", 0.4545, 0.2588, 0.9907], ["C", "2i", 0.4498, 0.4292, 0.2687], ["H", "2i", 0.0141, 0.13, 0.094], ["H", "2i", 0.0282, 0.6378, 0.1082], ["H", "2i", 0.0429, 0.6457, 0.4715], ["H", "2i", 0.1848, 0.2026, 0.5869], ["H", "2i", 0.1526, 0.5502, 0.9035], ["H", "2i", 0.2988, 0.9835, 0.9169], ["H", "2i", 0.2447, 0.0704, 0.2594], ["H", "2i", 0.2781, 0.7619, 0.1737], ["H", "2i", 0.2676, 0.4198, 0.3093], ["H", "2i", 0.3137, 0.9545, 0.4425], ["H", "2i", 0.3982, 0.1509, 0.7549], ["H", "2i", 0.3391, 0.2068, 0.9636], ["H", "2i", 0.4567, 0.5302, 0.2626], ["O", "2i", 0.4661, 0.176, 0.3879], ["N", "2i", 0.1511, 0.6692, 0.5207], ["N", "2i", 0.3965, 0.6356, 0.648], ["S", "2i", 0.2025, 0.4338, 0.6382], ["F", "2i", 0.1829, 0.2923, 0.1768]], "relaxed_in": "r²SCAN+rVV10", "before_relaxation": {"source": "a measured one from the Crystallography Open Database", "space_group": "P-1", "cell": {"a": 6.465, "b": 10.658, "c": 11.08, "alpha": 85.15, "beta": 78.53, "gamma": 79.65}, "sites": [["C", "2i", 0.0086, 0.0614, 0.1756], ["C", "2i", 0.0909, 0.1273, 0.6472], ["C", "2i", 0.0919, 0.9257, 0.3511], ["C", "2i", 0.1369, 0.0233, 0.2619], ["C", "2i", 0.1677, 0.9947, 0.8237], ["C", "2i", 0.1873, 0.6692, 0.0398], ["C", "2i", 0.2185, 0.0885, 0.7346], ["C", "2i", 0.2369, 0.885, 0.4374], ["C", "2i", 0.2522, 0.5776, 0.6004], ["C", "2i", 0.2518, 0.6171, 0.9247], ["C", "2i", 0.2657, 0.7761, 0.5072], ["C", "2i", 0.3293, 0.7238, 0.0895], ["C", "2i", 0.3998, 0.3256, 0.091], ["C", "2i", 0.4243, 0.7489, 0.5897], ["C", "2i", 0.4582, 0.6197, 0.8593], ["C", "2i", 0.4643, 0.2736, 0.9759], ["C", "2i", 0.4672, 0.4357, 0.2669], ["H", "2i", 0.0412, 0.1257, 0.1163], ["H", "2i", 0.0492, 0.6674, 0.0835], ["H", "2i", 0.071, 0.6566, 0.4822], ["H", "2i", 0.1276, 0.1895, 0.5866], ["H", "2i", 0.1568, 0.5806, 0.8915], ["H", "2i", 0.2521, 0.9695, 0.8832], ["H", "2i", 0.2546, 0.0626, 0.2609], ["H", "2i", 0.2861, 0.7587, 0.1665], ["H", "2i", 0.319, 0.4265, 0.2973], ["H", "2i", 0.3233, 0.9436, 0.4455], ["H", "2i", 0.3387, 0.1256, 0.7332], ["H", "2i", 0.3693, 0.237, 0.9426], ["H", "2i", 0.4752, 0.5261, 0.2598], ["O", "2i", 0.4493, 0.187, 0.392], ["N", "2i", 0.1701, 0.6663, 0.5204], ["N", "2i", 0.4016, 0.6283, 0.6449], ["S", "2i", 0.1882, 0.4332, 0.6381], ["F", "2i", 0.206, 0.3172, 0.1557]]}}, "measured": ["Measured at an unlisted temperature: a = 6.465 Å, b = 10.658 Å, c = 11.080 Å, α = 85.15°, β = 78.53° and γ = 79.65° (Zeitschrift für Kristallographie - New Crystal Structures 220, 119, 2005; COD 8101718). The relaxed volume is 8.2% smaller. In the measured cell, the relaxed fractional coordinates put the farthest atom 0.60 Å from its measured place."], "notes_on_the_results": {"notes": ["DFT reaches this structure both by itself and after a learned potential has taken the relaxation's first steps. No distortion of lower symmetry was looked for, except any that an order of spins or orbitals brings, so the crystal may be unstable against one.", "The crystal's relaxation moved far from the starting structure.", "Its volume ends 8% smaller and its cell's a ends 9% shorter than in the measured structure from which it began. The calculation leaves out thermal and zero-point expansion.", "The strongest bonds, judged by their lengths, form separate C₁₇H₁₃ON₂SF groups, and the shortest contact between those is H–H at 2.39 Å. Between atoms other than H it is C–F at 3.06 Å.", "The NH₄F in the mixture lies 11 meV per atom below a measured form, which is in space group P6_3mc (COD 2107259).", "No moments survive from a start with parallel spins.", "The band gap is indirect, from the zone-boundary point k = (0, 0.5, 0.5) to the zone-boundary point k = (0, 0, 0.5). The least direct gap lies at a point near k = (0.14, 0.33, 0.42). Here k is in the reciprocal axes of the conventional cell.", "In our tests on crystals of molecules, so narrow a gap in r²SCAN+rVV10 was typically 25 to 40% narrower than HSE06's, which may itself be too narrow."]}, "run_times": {"relaxation_and_ground_state": ["The learned potential PET-MAD, first guess at the structure, which DFT may not use (70 atoms): 59 s on 4 vCPUs (AMD EPYC).", "r²SCAN+rVV10 single point, 2 runs (70 atoms, 16 k-points, spin-polarised): 12 to 34 s each on 16 vCPUs.", "r²SCAN+rVV10 relaxation, 5 runs (70 atoms): from 9 s (12 k-points, 2 steps) to 43 s (16 k-points, 18 steps) on 16 vCPUs (AMD EPYC), summing to 2.0 min.", "r²SCAN+rVV10 single point with band energies, 3 runs (70 atoms, 16 k-points): from 9 s (bands at 15 k-points) to 23 s (bands at 87 k-points) on 16 vCPUs (AMD EPYC), summing to 53 s.", "Together these used 62 vCPU-minutes."]}}